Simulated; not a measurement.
{"formula": "MgNb2O6", "space_group": "Pbcn", "property": "band gap under pressure", "method": {"name": "r²SCAN, from cells of slightly less and more volume with the shape and atoms relaxed, at 0 K", "program": "dft", "known_error": "In our tests of r²SCAN on nine mostly stiff crystals without moments, the gap's dE/d ln V was on average 1.0 eV from the measured one and its dE/dP 7 meV per GPa, though a soft crystal's error per GPa can be many times that."}, "notes": ["The remaining notes are on the crystal's structure and ground state.", "In a wide-gap oxide of Ti, V, Nb, Ta, Mo or W, the gap in r²SCAN is typically 0 to 15% below the measured edge of absorption, by our tests."], "structure": {"cell": {"a": 14.218, "b": 5.716, "c": 5.028}, "sites": [["Mg", "4c", 0, 0.1654, 0.25], ["Nb", "8d", 0.1597, 0.3161, 0.748], ["O", "8d", 0.0793, 0.1154, 0.5904], ["O", "8d", 0.0958, 0.3948, 0.0714], ["O", "8d", 0.2444, 0.3751, 0.4202]], "relaxed_in": "r²SCAN", "starting_structure": "a measured one from the Crystallography Open Database"}, "values": {"gap_slope_with_pressure_meV_per_GPa": 7.6, "gap_slope_with_log_volume_eV": -1.13, "least_direct_gap_slope_with_log_volume_eV": -1.13, "hydrostatic_bulk_modulus_GPa": 149}, "ground_state": {"method": "r²SCAN", "program": "dft", "energy_above_hull_meV_per_atom": 0, "band_gap_eV": 4.11, "magnetic_order": "none"}, "notes_on_the_results": {"notes": ["With 2% less and more volume (steps of 0.02 in ln V), and the shape and atoms relaxed, the pressure changes by +3.12 and −2.85 GPa, which is a bulk modulus of 149 GPa. Each 1% of volume changes a by 0.29%, b by 0.43% and c by 0.28%.", "The r²SCAN gap changes by +22 meV when squeezed and by −23 meV when stretched, so dE/d ln V is −1.13 eV and dE/dP is 7.6 meV per GPa.", "The gap stays direct, so the least direct gap has nearly the same slope."]}, "run_times": {"this_property": ["r²SCAN relaxation in a fixed cell, 6 runs (36 atoms, 100 k-points): from 13 s (1 step) to 3.2 min (9 steps) on 16 vCPUs (AMD EPYC), summing to 11 min.", "r²SCAN single point with band energies, 3 runs (36 atoms, 24 k-points, bands at 54 k-points): 26 to 30 s each on 16 vCPUs (AMD EPYC), summing to 86 s.", "Together these used 3.4 vCPU-hours."]}}